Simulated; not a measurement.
{"formula": "MgFePdPt", "space_group": "F-43m", "property": "magnetic ground state among collinear orders", "method": {"name": "r²SCAN", "program": "dft", "known_error": "On metals of V to Ni other than oxides and halides in our tests, it told rightly whether a magnet has a net moment or is an antiferromagnet in 82 of 96, made strong magnets' net moments 14% too large on average, and gave moments to 13 of 22 that have no magnetic order. Its competing phases and elements may have used any of our builds. Put on one zero, their energies agreed within 0.13 meV per atom in nine of ten, but about one magnetic run in fifty ended in another state."}, "notes": ["The moments are spins alone, and a site's is that within a sphere whose radius is about 0.4 of its atom's shortest bond.", "The values with spin–orbit coupling rest on a further run, with no atom moved and the spins started along c. All the others leave it out.", "Moments that are too large can reverse the polarisation's sign, as they do in iron.", "r²SCAN puts the magnetic metals Cr, Fe and Co too low in energy beside many of their compounds, so one that has been made can seem unstable, most of all where that element is among its competing phases.", "In our tests r²SCAN made most magnetic metals' net moments too large, a few by over half. A weak moment can be several times too large, and even a large one may not be real."], "caution": "Some of these results are doubtful; see the notes after them.", "structure": {"cell": {"a": 6.178}, "sites": [["Mg", "4a", 0, 0, 0], ["Fe", "4b", 0.5, 0.5, 0.5], ["Pd", "4c", 0.25, 0.25, 0.25], ["Pt", "4d", 0.75, 0.75, 0.75]], "relaxed_in": "r²SCAN", "starting_structure": "a calculated one from the Alexandria database"}, "values": {"magnetic_order": "ferromagnetic", "kind_of_order_is_decided_in_this_method": false, "net_moment_μB_per_formula_unit": 3.72, "magnetisation_T": 0.74, "site_moments_μB": {"Fe": 3.43, "Pd": 0.15, "Pt": 0.25}, "spin_polarisation_at_fermi_level_percent": -54, "with_spin_orbit": {"sizes_of_spin_moments_μB": {"Fe": 3.42, "Pt": 0.24}, "net_spin_moment_μB_per_formula_unit": 3.69}, "without_it_on_the_same_k_points": {"sizes_of_spin_moments_μB": {"Fe": 3.42, "Pt": 0.25}, "net_spin_moment_μB_per_formula_unit": 3.7}, "list_of_orders": [{"order": "parallel spins", "energy_meV_per_magnetic_atom": 0}, {"order": "spins opposed in 2/3 of the Fe–Fe pairs at 4.37 Å and 1/3 at 6.18 Å", "energy_meV_per_magnetic_atom": 35}, {"order": "spins opposed in half of the Fe–Fe pairs at 4.37 Å and all at 6.18 Å", "energy_meV_per_magnetic_atom": 37}, {"order": "spins opposed in 2/3 of the Fe–Fe pairs at 4.37 Å and none at 6.18 Å", "energy_meV_per_magnetic_atom": 38}]}, "ground_state": {"method": "r²SCAN", "program": "dft", "energy_above_hull_meV_per_atom": 72}, "notes_on_the_results": {"notes": ["By their coarse meshes of k-points, the list's energies can be several meV off.", "The polarisation is averaged over about 0.1 eV, and is negative since it favours the minority spin.", "The magnetic order is undecided, since the lowest states are too close to rank with confidence. One of them has opposed spins and no net moment, and the values are for another.", "This is the lowest state found from six collinear starts. The list's distances and energies, per Fe, are from rougher runs with fewer k-points, on the structure relaxed from parallel spins. With the two compared states relaxed and with the full k-points, the best other state (spins opposed in 2/3 of the pairs at 4.37 Å and none at 6.18 Å) lies 0.2 meV per Fe higher. The list leaves out further states, from +41 up.", "The best other state, which lay at +38 meV per Fe in the rougher runs, has relaxed into a structure that differs from the ground state's by a strain of up to 4.5%. A start with parallel spins that is relaxed from there reaches no clearly lower form."]}}